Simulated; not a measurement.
{"formula": "Pr3WO6(BO3)", "space_group": "P6_3", "property": "Raman spectrum", "method": {"name": "harmonic modes at Γ, from force constants, Born charges and Raman tensors by perturbation theory in r²SCAN, with Placzek's formula for a powder's areas at 532 nm and 300 K, off resonance", "program": "Our DFT code, with our own scripts for the modes, their symmetries and their areas", "known_error": "In our tests on 40 insulators, half of 110 measured Raman lines were met within 1.4%, and nine in ten within 7%; the line of largest area was the one that is measured strongest in 8 of 10 crystals (whose spectra we took from memory), and no efficiency was set against a measured one."}, "notes": ["Strongest means of largest area. Widths aren't calculated, and a narrow line may stand taller.", "Only a few kinds of bond are examined in naming a mode's motion, so it may also stretch others.", "Our tests of these vibrations against measurement had no crystal with a partly filled 4f shell in the core.", "Stability away from Γ wasn't calculated.", "The values leave out spin–orbit coupling.", "The remaining notes are on the crystal's structure and ground state.", "Pr is calculated as trivalent, with its 4f electrons held in the core, so their moment and levels are left out. Its PAW file is pslibrary's, regenerated with an added f projector that was set by agreement with VASP.", "Pr's filled 4f level can really lie above the anions' bands, and narrow the gap greatly.", "The gap in r²SCAN is usually too narrow, unless a real 4f level lies inside it.", "The ground state's values with spin–orbit coupling are our DFT code's without it, plus the changes that VASP finds in r²SCAN, since our DFT code can't add it with our PAW files that hold 4f electrons in the core."], "values": {"lines_allowed_by_symmetry": 40, "strongest_line_cm-1": 820, "strongest_line_percent_of_area": 18, "strongest_line_efficiency_1e-9_per_cm_per_sr": 100, "total_efficiency_1e-9_per_cm_per_sr": 590, "lines": [{"frequency_cm-1": 80, "symmetry": "A", "area_percent_of_strongest": 44, "kinetic_energy_and_motion": "Pr 52%, O 44%"}, {"frequency_cm-1": 98, "symmetry": "E1", "area_percent_of_strongest": 2, "kinetic_energy_and_motion": "Pr 72%, O 22%"}, {"frequency_cm-1": 102, "symmetry": "E2", "area_percent_of_strongest": 32, "kinetic_energy_and_motion": "Pr 64%, W 32%"}, {"frequency_cm-1": 111, "symmetry": "E2", "area_percent_of_strongest": 17, "kinetic_energy_and_motion": "Pr 66%, O 19%"}, {"frequency_cm-1": 129, "symmetry": "A", "area_percent_of_strongest": 5, "kinetic_energy_and_motion": "Pr 67%, O 24%"}, {"frequency_cm-1": 131, "symmetry": "E1", "area_percent_of_strongest": 3, "kinetic_energy_and_motion": "Pr 93%"}, {"frequency_cm-1": 140, "symmetry": "E2", "area_percent_of_strongest": 7, "kinetic_energy_and_motion": "Pr 83%"}, {"frequency_cm-1": 160, "symmetry": "E1", "area_percent_of_strongest": 10, "kinetic_energy_and_motion": "Pr 44%, W 29%, O 27%"}, {"frequency_cm-1": 169, "symmetry": "A", "area_percent_of_strongest": 5, "kinetic_energy_and_motion": "O 65%, Pr 23%"}, {"frequency_cm-1": 176, "symmetry": "E2", "area_percent_of_strongest": 3, "kinetic_energy_and_motion": "Pr 61%, O 26%"}, {"frequency_cm-1": 189, "symmetry": "A", "area_percent_of_strongest": "<1", "kinetic_energy_and_motion": "Pr 52%, W 26%, O 21%"}, {"frequency_cm-1": 209, "symmetry": "E2", "area_percent_of_strongest": 2, "kinetic_energy_and_motion": "O 66%, Pr 17%"}, {"frequency_cm-1": 209, "symmetry": "E1", "area_percent_of_strongest": 3, "kinetic_energy_and_motion": "O 74%"}, {"frequency_cm-1": 227, "symmetry": "A", "area_percent_of_strongest": 4, "kinetic_energy_and_motion": "O 47%, Pr 40%"}, {"frequency_cm-1": 244, "symmetry": "E2", "area_percent_of_strongest": 3, "kinetic_energy_and_motion": "O 82%; shifts BO₃ groups"}, {"frequency_cm-1": 246, "symmetry": "E1", "area_percent_of_strongest": 4, "kinetic_energy_and_motion": "O 81%"}, {"frequency_cm-1": 247, "symmetry": "A", "area_percent_of_strongest": 3, "kinetic_energy_and_motion": "O 86%"}, {"frequency_cm-1": 286, "symmetry": "E1", "area_percent_of_strongest": 4, "kinetic_energy_and_motion": "O 84%"}, {"frequency_cm-1": 296, "symmetry": "A", "area_percent_of_strongest": 4, "kinetic_energy_and_motion": "O 92%"}, {"frequency_cm-1": 299, "symmetry": "E2", "area_percent_of_strongest": 2, "kinetic_energy_and_motion": "O 93%"}, {"frequency_cm-1": 301, "symmetry": "E1", "area_percent_of_strongest": 59, "kinetic_energy_and_motion": "O 94%"}, {"frequency_cm-1": 343, "symmetry": "E2", "area_percent_of_strongest": 31, "kinetic_energy_and_motion": "O 98%; turns BO₃ groups"}, {"frequency_cm-1": 384, "symmetry": "A", "area_percent_of_strongest": 16, "kinetic_energy_and_motion": "O 85%"}, {"frequency_cm-1": 395, "symmetry": "E1", "area_percent_of_strongest": 5, "kinetic_energy_and_motion": "O 89%"}, {"frequency_cm-1": 428, "symmetry": "E2", "area_percent_of_strongest": 10, "kinetic_energy_and_motion": "O 95%"}, {"frequency_cm-1": 485, "symmetry": "E2", "area_percent_of_strongest": 18, "kinetic_energy_and_motion": "O 95%; stretches W–O"}, {"frequency_cm-1": 486, "symmetry": "E1", "area_percent_of_strongest": 20, "kinetic_energy_and_motion": "O 97%"}, {"frequency_cm-1": 538, "symmetry": "A", "area_percent_of_strongest": 30, "kinetic_energy_and_motion": "O 99%"}, {"frequency_cm-1": 544, "symmetry": "E2", "area_percent_of_strongest": 32, "kinetic_energy_and_motion": "O 99%"}, {"frequency_cm-1": 551, "symmetry": "E1", "area_percent_of_strongest": 21, "kinetic_energy_and_motion": "O 99%"}, {"frequency_cm-1": 557, "symmetry": "A", "area_percent_of_strongest": 10, "kinetic_energy_and_motion": "O 98%; stretches W–O"}, {"frequency_cm-1": 594, "symmetry": "E2", "area_percent_of_strongest": 10, "kinetic_energy_and_motion": "O 93%; bends BO₃ groups"}, {"frequency_cm-1": 608, "symmetry": "E1", "area_percent_of_strongest": 5, "kinetic_energy_and_motion": "O 92%; bends BO₃ groups"}, {"frequency_cm-1": 665, "symmetry": "E2", "area_percent_of_strongest": 2, "kinetic_energy_and_motion": "O 93%; stretches W–O"}, {"frequency_cm-1": 677, "symmetry": "E1", "area_percent_of_strongest": 13, "kinetic_energy_and_motion": "O 95%; stretches W–O"}, {"frequency_cm-1": 686, "symmetry": "A", "area_percent_of_strongest": 3, "kinetic_energy_and_motion": "B 79%, O 21%; bends BO₃ groups"}, {"frequency_cm-1": 820, "symmetry": "A", "area_percent_of_strongest": 100, "kinetic_energy_and_motion": "O 99%; stretches W–O"}, {"frequency_cm-1": 938, "symmetry": "A", "area_percent_of_strongest": 6, "kinetic_energy_and_motion": "O 100%; stretches B–O symmetrically"}, {"frequency_cm-1": 1256, "symmetry": "E2", "area_percent_of_strongest": 2, "kinetic_energy_and_motion": "B 73%, O 27%; stretches B–O antisymmetrically"}, {"frequency_cm-1": 1307, "symmetry": "E1", "area_percent_of_strongest": 22, "kinetic_energy_and_motion": "B 74%, O 25%; stretches B–O antisymmetrically"}], "optical_modes_by_where_symmetry_allows_them": {"Raman": "14E2", "Raman and infrared": "13A + 13E1", "neither Raman nor infrared": "14B"}, "mean_electronic_permittivity": 4.15}, "structure": {"cell": {"a": 8.774, "c": 5.578}, "sites": [["Pr", "6c", 0.0842, 0.3592, 0], ["W", "2b", "1/3", "2/3", 0.459], ["B", "2a", 0, 0, 0.3431], ["O", "6c", 0.0449, 0.1741, 0.3508], ["O", "6c", 0.1402, 0.6213, 0.2352], ["O", "6c", 0.2013, 0.7285, 0.6604]], "relaxed_in": "r²SCAN", "starting_structure": "a calculated one from the Materials Project"}, "ground_state": {"method": "r²SCAN", "program": "our DFT code", "energy_above_hull_meV_per_atom": 0, "magnetic_order_without_4f_moments": "none"}, "notes_on_the_results": {"notes": ["In the vibration at 820 cm⁻¹, with the largest move of an atom taken as 0.1 Å, the first-order changes of length include +0.05 to +0.10 Å for W–O (1.88 to 1.98 Å long, and changing most at 1.88) and −0.07 to 0.00 Å for Pr–O (2.38 to 2.64 Å long, and changing most at 2.38).", "For the three strongest lines, the sites with at least 15% of the kinetic energy are: O3 (78%) and O2 (21%) in the A line at 820 cm⁻¹; O2 (60%) and O3 (20%) in the E1 line at 301 cm⁻¹; Pr (52%) and O3 (40%) in the A line at 80 cm⁻¹. An element's sites are numbered in the structure's order.", "Polar modes are given at their transverse frequencies, with only the Raman area that is scattered within about 15 cm⁻¹ of those. Their longitudinal and oblique waves scatter at other frequencies, up to 1342 cm⁻¹, and are left out of the lines, the total and the shares."]}, "run_times": {"this_property": ["Our DFT code, r²SCAN DFPT Γ-point phonons, permittivity and Born charges with their ground state (28 atoms, 36 k-points, 4×4×4 k-mesh for the field's response in a reduced basis): 13 min on 16 vCPUs (AMD EPYC).", "Our DFT code, r²SCAN DFPT Raman tensors and χ⁽²⁾ with their ground state (28 atoms, 12 k-points, 96-point k-mesh for the field's response in a reduced basis): 19 min on 16 vCPUs (AMD EPYC).", "Together these used 8.5 vCPU-hours."]}}